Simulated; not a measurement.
{"formula": "BiCoPa2O8", "space_group": "I-4", "property": "Bader charges", "method": {"name": "r²SCAN+U (U = 2.3 eV on Co), with Bader's analysis of the density", "program": "our DFT code", "known_error": "In our tests on over 100 crystals, our DFT code's and VASP's mean charges of an element differed by 0.01 e in the median, and by about 0.3 e at most, in perchlorates, where our DFT code's match a calculation with all the electrons."}, "notes": ["A Bader charge is not an oxidation state: in a salt it's usually smaller, and in an alloy it also counts how the atoms share the space.", "Our own script averages the atoms' charges, and gives any maximum of the density on a bond between two like atoms of a non-metal or metalloid to those atoms.", "The values leave out spin–orbit coupling.", "The remaining notes are on the crystal's structure and ground state.", "Few compounds of Pa have been made, so a missing competing phase is likelier than usual.", "In our tests on oxides, the gap in r²SCAN with a U missed measured ones by 0.5 eV on average, and was about as often too wide as too narrow.", "r²SCAN+U can choose the wrong magnetic order, or give one to a crystal that really has none."], "structure": {"cell": {"a": 5.366, "c": 10.889}, "sites": [["Bi", "2a", 0, 0, 0], ["Co", "2c", 0, 0.5, 0.25], ["Pa", "2b", 0, 0, 0.5], ["Pa", "2d", 0, 0.5, 0.75], ["O", "8g", 0.1893, 0.292, 0.599], ["O", "8g", 0.2037, 0.2702, 0.3416]], "relaxed_in": "r²SCAN+U (U = 2.3 eV on Co)", "starting_structure": "a calculated one from the Alexandria database"}, "values": {"mean_charges_e": {"Bi": 2.07, "Co": 1.71, "Pa": 3.01, "O": -1.23}, "mean_basin_volumes_Å3": {"Bi": 16.3, "Co": 9.0, "Pa": 15.0, "O": 12.7}}, "ground_state": {"method": "r²SCAN+U", "program": "our DFT code", "energy_above_hull_meV_per_atom": 98, "magnetic_order": "antiferromagnetic"}, "run_times": {"this_property": ["Our DFT code, r²SCAN+U single point with Bader charges (24 atoms, 128 k-points, spin-polarised): 2.5 min on 16 vCPUs (Intel Xeon)."]}}